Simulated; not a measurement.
{"formula": "Tl2PuCl6", "space_group": "C2/m", "property": "effective masses", "method": {"name": "r²SCAN+rVV10 without spin–orbit coupling or phonons, as the bare bands' conductivity masses, averaged over each edge's carriers at 300 K", "program": "The DFT code and BoltzTraP2 26.3.1"}, "notes": ["A carrier's mass is the harmonic mean over directions.", "The distance to the next band is the least at one k-point, among the states within 0.1 eV of the edge.", "A density-of-states mass is that of one band with both spins which would hold as many carriers.", "The moments are held in their order, which a real crystal may have lost at 300 K. Another order, even of nearly the same energy, can halve or double a heavy mass.", "Values are capped at 50 mₑ. A heavier mass is only rough, and the interpolation's noise can make it far too light.", "In reality an actinide's 5f bands are much changed by spin–orbit coupling and by correlation, which are left out, so the figures for any edge that is made of them are only a rough guide.", "Coordinates of k are in the reciprocal axes of the conventional cell.", "The remaining notes are on the crystal's structure and ground state.", "A partly filled 5f shell has several states in r²SCAN, and a calculation can end in one that is up to 0.1 eV per atom above the lowest, with another gap and another ranking of the magnetic orders.", "r²SCAN puts the filled 5f levels of plutonium too high and the empty ones too low, so the real gap may be much wider than r²SCAN's, as it was by 1.5 to 2 eV in our tests of three dioxides.", "r²SCAN+rVV10 can choose the wrong magnetic order, or give one to a crystal that really has none."], "caution": "Some of these results are doubtful; see the notes after them.", "structure": {"cell": {"a": 12.259, "b": 7.047, "c": 7.402, "beta": 125.07}, "sites": [["Tl", "4i", 0.2353, 0, 0.7256], ["Pu", "2a", 0, 0, 0], ["Cl", "4i", 0.2539, 0, 0.1835], ["Cl", "8j", 0.0404, 0.2514, 0.2889]], "relaxed_in": "r²SCAN+rVV10", "starting_structure": "a calculated one, made by putting other elements into a structure from the Materials Project or the Crystallography Open Database and relaxing it with the learned potential PET-OMat"}, "values": {"electron_mass_mₑ": 14, "electron_masses_by_direction_mₑ": {"at 16° from the normal to the ab plane": 6.2, "along b": 19, "at 16° from a": "over 50"}, "electron_density_of_states_mass_mₑ": 7.7, "effective_density_of_conduction_states_at_300_K_per_cm3": 5.4e+20, "conduction_bottom_at": "zone-boundary point k = (0, 0, 0.5)", "distance_to_the_next_conduction_band_of_its_spin_eV": 0.25, "distance_to_the_conduction_bottom_of_the_other_spin_eV": 1.04, "hole_mass_mₑ": 11, "hole_masses_by_direction_mₑ": {"at 16° from the normal to the ab plane": 5.4, "along b": 16, "at 16° from a": 34}, "hole_density_of_states_mass_mₑ": 7.3, "effective_density_of_valence_states_at_300_K_per_cm3": 5e+20, "valence_top_at": "Γ", "distance_to_the_next_valence_band_of_its_spin_eV": 0.07, "distance_to_the_valence_top_of_the_other_spin_eV": 0.5}, "ground_state": {"method": "r²SCAN+rVV10", "program": "dft", "energy_above_hull_meV_per_atom": 0, "magnetic_order": "ferromagnetic", "kind_of_order_is_decided_in_this_method": false}, "notes_on_the_results": {"notes": ["Electrons, whose edge lies at the zone-boundary point k = (0, 0, 0.5): 6.20 mₑ at 16° from the normal to the ab plane, 19.0 along b and 400 at 16° from a, with a harmonic mean of 13.9. Their density-of-states mass, that of one band with both spins which would hold as many carriers as all their valleys do, is 7.71 mₑ. At the edge's own wavevector, the next band of its spin lies 0.49 eV higher. Among the states within 0.1 eV of the edge, that vertical distance falls to about 0.25 eV. The other spin's edge lies about 1.04 eV higher.", "HSE06 puts the valence top at zone-boundary point k = (0.5, 0.5, −0.5), so the holes' masses may differ from these.", "The gap of these bands, 1.13 eV, is well under HSE06's, 2.44, so their edges may be other states than the real ones, or have other shapes.", "The remaining notes are on the crystal's structure and ground state.", "The ground state's moments on plutonium are the spins alone, without the orbital moments that spin–orbit coupling brings. The real moments on plutonium, and their order, may be quite different, or they may vanish.", "The magnetic order is undecided, since the lowest states are too close to rank with confidence. The spins lie 7.0 Å or more apart and hardly couple, so they would be paramagnetic at all but the lowest temperatures.", "The gap depends on the order: in r²SCAN+rVV10 and on the same k-points, another state, with opposed spins and no net moment, has a gap that is 0.07 eV wider."], "on_the_method": {"known_error": "We have no test on magnets or on bands as narrow as its electrons' and holes', whose masses depend strongly on the functional, and whose real carriers often hop as small polarons."}}, "run_times": {"this_property": ["r²SCAN+rVV10 single point with band energies, 5 runs (9 atoms, 144 k-points, spin-polarised): from 43 s (bands at 320 k-points) to 1.8 min (bands at 295 k-points) on 16 vCPUs, summing to 5.0 min.", "BoltzTraP2, band interpolation and Boltzmann transport (9 atoms, 6 bands, 382 irreducible k-points): 4 s on 4 vCPUs (AMD EPYC).", "Together these used 81 vCPU-minutes."]}}